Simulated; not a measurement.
{"formula": "La2MgO2Se2", "space_group": "P-4m2", "property": "piezoelectric response", "method": {"name": "r²SCAN, from the Berry phases and stresses of strained cells, the Born charges and the vibrations at Γ, at 0 K", "program": "dft", "known_error": "In our tests of r²SCAN on three crystals like wurtzite, d₃₃ was 2 to 20% from the measured one, and a soft crystal's coefficients, or those whose electrons' and atoms' parts largely cancel, can be much further off."}, "notes": ["The coefficients are the independent ones of one domain, in Voigt's notation, with x along a and y in the plane of a and b. e is for a held strain, and d for a free crystal. Both change sign in the inverted crystal.", "The remaining notes are on the crystal's structure and ground state.", "The gap in r²SCAN is typically 20 to 30% too narrow, by our tests."], "structure": {"cell": {"a": 4.05, "c": 9.328}, "sites": [["La", "2g", 0, 0.5, 0.3675], ["Mg", "1a", 0, 0, 0], ["O", "1c", 0.5, 0.5, 0.5], ["O", "1d", 0, 0, 0.5], ["Se", "2g", 0, 0.5, 0.825]], "relaxed_in": "r²SCAN", "starting_structure": "a calculated one, made by putting other elements into a structure from the Materials Project or the Crystallography Open Database and relaxing it with the learned potential PET-OMat"}, "values": {"largest_longitudinal_e_C_per_m2": 0.29, "largest_longitudinal_d_pC_per_N": 4.1, "largest_shear_d_pC_per_N": 9.5, "size_of_hydrostatic_d_pC_per_N": 0.0, "largest_longitudinal_g_mV_m_per_N": 29.2, "largest_thickness_coupling_k2_percent": 0.5, "largest_shear_thickness_coupling_k2_percent": 1.8, "largest_clamped_film_e31f_C_per_m2": 0.33, "largest_harvesting_figure_GPa": 0.73, "e_C_per_m2": {"e15": 0.3, "e31": 0.14}, "d_pC_per_N": {"d15": 9.5, "d31": 1.2}, "elastic_constants_GPa": {"C11": 147, "C12": 34.5, "C13": 42.3, "C33": 94.9, "C44": 31.7, "C66": 39.5}}, "ground_state": {"method": "r²SCAN", "program": "dft", "energy_above_hull_meV_per_atom": 53, "magnetic_order": "none"}, "notes_on_the_results": {"notes": ["The longitudinal e is largest in size along (x, y, z) = (0.82, 0.00, 0.58), at +0.29 C/m². Of that, −0.18 comes from the electrons with the atoms held, and +0.47 from the atoms' shifts.", "A plate's most nearly longitudinal thickness vibration has a coupling k² of up to 0.5%, with the plate's normal along (x, y, z) = (0.73, 0.00, 0.68). Along it, the static permittivity with the cell held is 15.2, and the stiffness against stretching is 115 GPa. A shear thickness vibration's k² is up to 1.8%, with the normal along a. Its motion is along (x, y, z) = (0.00, 0.00, 1.00), with an e of 0.30 C/m² in size and a stiffness at zero field of 31.7 GPa. The static permittivity along that normal is 18.1.", "In a film that its substrate holds in the plane, the transverse coefficient e₃₁,f, which is the charge on its faces for a stretch in the plane, is up to 0.33 C/m² in size, with the film's normal along (x, y, z) = (0.29, 0.83, 0.48). With that normal, e₃₁,f is +0.33 C/m² for a stretch along (x, y, z) = (0.39, −0.56, 0.73), against +0.01 for one across that. Of the +0.33, −0.18 comes from the electrons with the atoms held, and +0.51 from the atoms' shifts, to which the vibration at 228 cm⁻¹ (77% Mg and 23% Se, by kinetic energy) gives +0.27. The harvesting figure e₃₁,f²/ε is up to 0.73 GPa, with the normal along (x, y, z) = (0.24, 0.81, 0.53), where the film's relative permittivity is 16.4.", "In size, the largest longitudinal d is 4.1 pC/N, along (x, y, z) = (0.82, 0.00, 0.58). The largest voltage coefficient g of a plate with electrodes on its faces, which is d over the free crystal's permittivity, both along its normal, is 29.2 mV m/N, along (x, y, z) = (0.77, 0.00, 0.63). The largest shear coefficient of any cut is 9.5 pC/N in size, with the field along a, and the shear in a plane that contains the field. The crystal isn't polar, so an equal pressure on all sides gives no polarisation."]}, "run_times": {"this_property": ["r²SCAN DFPT Γ-point phonons, permittivity and Born charges with their ground state (7 atoms, 64 k-points, further k-points of its own for the field's response): 60 s on 4 vCPUs (AMD EPYC).", "r²SCAN single point with Berry-phase polarisation, 5 runs (7 atoms, 108 k-points): 10 to 15 s each on 4 vCPUs (AMD EPYC), summing to 61 s.", "Together these used 8.1 vCPU-minutes."]}}